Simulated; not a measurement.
{"formula": "ErSF", "space_group": "P4/nmm", "property": "pair of antisites", "of": {"defect": "F and S on each other's sites", "charge": 0}, "method": {"name": "r²SCAN supercell, relaxed in a fixed cell", "program": "our DFT code", "known_error": "It wasn't checked against measurement; in our tests larger cells changed it by up to 0.52 eV, and may change it by more where the two atoms aren't neighbours or leave their sites."}, "notes": ["Two nearby atoms of unlike elements, from among F and S, were exchanged in a supercell of 60 atoms that repeats every 10.7 Å, and all atoms were relaxed in the fixed cell.", "Only the neutral defect was calculated, though in a crystal with a gap a charged one may cost less.", "The remaining notes are on the crystal's structure and ground state.", "Er is calculated as trivalent, with its 4f electrons held in the core, so their moment and levels are left out. Its PAW file is pslibrary's, regenerated with an added f projector that was set by agreement with VASP.", "The gap in r²SCAN is typically 20 to 30% too narrow, by our tests."], "caution": "Some of these results are doubtful; see the notes after them.", "structure": {"origin_choice": 2, "cell": {"a": 3.722, "c": 6.759}, "sites": [["Er", "2c", 0.25, 0.25, 0.2258], ["S", "2c", 0.25, 0.25, 0.645], ["F", "2a", 0.75, 0.25, 0]], "relaxed_in": "r²SCAN", "starting_structure": "a measured one from the Crystallography Open Database"}, "values": {"energy_to_exchange_two_nearby_atoms_eV": 2.32}, "ground_state": {"method": "r²SCAN", "program": "our DFT code", "energy_above_hull_meV_per_atom": 0, "magnetic_order_without_4f_moments": "none"}, "notes_on_the_results": {"notes": ["The pair is F–S (3.04 Å), whose exchange takes 2.32 eV.", "The mean distance to the atoms that were nearest to each site goes from 2.52 to 2.70 Å with S on F's site (4 Er and 4 F, which end at 2.53 to 2.90 Å) and from 2.90 to 2.89 Å with F on S's site (5 Er, 1 S and 3 F, which end at 2.25 to 3.36 Å). Those atoms are each site's nearest before the swap, and needn't be so afterwards. The distances that shorten by 0.4 Å or more, to under 3.6 Å, are 2 Er–F from 2.77 to 2.25 Å, 1 F–S from 3.72 to 3.12 Å and 1 F–F from 3.04 to 2.50 Å. One F atom moves by 0.7 Å.", "The crystal's gap in r²SCAN is 1.75 eV, and the swap leaves no level deep in it, and no free electrons or holes.", "A learned potential (PET-OMat) gave DFT its first guess, and found no other low minimum by pushing the atoms around this pair, leaving aside any in which it goes back. The relaxation kept any symmetry that the pair has, which may be all that stops its atoms from going back.", "The remaining notes are on the crystal's structure and ground state.", "Learned potentials relaxed some other structures of this formula and put them higher, and DFT didn't calculate them, so one may still be lower."]}, "run_times": {"this_property": ["The learned potential PET-OMat, relaxations of a supercell with an antisite pair (60 atoms, 1 defect position): 29 s on 16 vCPUs (AMD EPYC).", "Our DFT code, r²SCAN relaxation in a fixed cell, 2 runs (60 atoms, 2×2×2 k-mesh): 18 s (4 steps) and 24 s (5 steps) on 16 vCPUs (AMD EPYC).", "Our DFT code, r²SCAN single point, 3 runs (60 atoms): from 24 s (16 k-points) to 28 s (2×2×2 k-mesh, spin-polarised) on 16 vCPUs (AMD EPYC), summing to 79 s.", "Our DFT code, r²SCAN single point, 2 runs (6 atoms): 6 s (160 k-points) and 6 s (80 k-points) on 4 vCPUs (AMD EPYC).", "Together these used 41 vCPU-minutes.", "Its runs, timed or not, include those on the perfect crystal."]}}